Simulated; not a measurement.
{"material": "amorphous Ta₆₄Ti₂₆Zr₁₀ oxide", "family": "amorphous high-κ oxides", "design": {"base": "Ta", "second": "Zr", "second_percent": 10, "third": "Ti", "third_percent": 26, "fourth": null, "fourth_percent": 0, "nitrogen": 0}, "nominal_atomic_percent": {"O": 69.88, "Ta": 19.28, "Ti": 7.83, "Zr": 3.01}, "method": "One cell of this glass, which learned potentials quenched from the melt and DFT then relaxed. One cell's values scatter about the glass's. Springs kept the hot anions from pairing. So fast a quench leaves more disorder than a real glass has, and the composition may really crystallise or unmix. VASP then calculated the cells in r²SCAN+rVV10 at one k-point, without spin. A cell counts as relaxed if no force is over 0.15 eV/Å. A learned potential proposes how the ions follow a strain or a field, and directions in which it slides are pinned. That can leave one cell's modulus a fifth too high. The moduli are Voigt's averages, an upper bound. Neighbours are counted within 1.32 times the cation's usual distance to its three nearest anions, and their means are over the cations. The mean bond length averages each kind of bond's median. The formation energy is from the elements' crystals and molecules, whose runs had their own cutoff and k-meshes, with no correction. The electrons' responses are plain r²SCAN's. The spectrum is of independent electrons on a finer mesh, with the empty bands raised by HSE06's shift. Tauc's line is fitted where α is 30,000 to 200,000 per cm, and no gap is given where it ends well below the cells' lowest transitions. The index is at 633 nm, from ε∞ in a finite field, with that spectrum's dispersion.", "check_against_measurements": {"summary": "Against measurements on dense films and bulk glasses of oxides and oxynitrides, this method's mean error, and its root-mean-square error in a change, were: density 1% low and 5% (45 cases); Young's modulus 18% low and 21% (29 cases); index 1% high and 3% (34 cases); dielectric constant κ 3% low and 37% (76 cases); Tauc gap 13% low and 23% (31 cases, and 1 with no value). Over amorphous materials of all sorts, they were 1% high and 2% for 50 bond lengths, and 1% high and 13% for 53 coordination numbers. No formation energy or thermal conductivity was compared.", "properties": {"density": {"bar": "met", "least_change_taken_as_resolved": "12%"}, "Young's modulus": {"bar": "missed, with an error in a change of 21% (23% among films), against a bar of 11% and 64% for predicting no change", "least_change_taken_as_resolved": "26%"}, "refractive index": {"bar": "missed, with an error in a change of 4.1% among films, against a bar of 3.5% and 19% for predicting no change", "least_change_taken_as_resolved": "7%"}, "dielectric constant κ": {"bar": "missed, with an error in a change of 37% (45% among films), against a bar of 15% and 90% for predicting no change", "least_change_taken_as_resolved": "57%"}, "Tauc gap": {"bar": "missed, with an error in a change of 23%, against a bar of 9% and 39% for predicting no change", "least_change_taken_as_resolved": "26%"}, "mean bond length": {"bar": "missed, with an error in a change of 2.7% among films, against a bar of 2% and 22% for predicting no change", "least_change_taken_as_resolved": "4%"}, "mean coordination number": {"bar": "missed, with an error in a change of 13% (15% among films), against a bar of 10% and 69% for predicting no change", "least_change_taken_as_resolved": "17%"}}}, "atoms_in_the_cell": {"O": 72, "Ta": 20, "Ti": 8, "Zr": 3}, "density_g_per_cm3": 6.795, "youngs_modulus_gpa": 112.408, "mean_coordination": 5.774, "mean_bond_length_angstrom": 1.972, "formation_energy_ev_per_atom": -3.157, "static_dielectric_constant": 23.395, "refractive_index": 2.209, "tauc_gap_ev": 4.452, "bulk_modulus_gpa": 89.844, "shear_modulus_gpa": 43.519, "electronic_dielectric_constant": 4.662, "hse06_gap_between_levels_at_gamma_ev": 4.575, "failures": [], "structure_from_the_learned_potential": {"cubic_cell_side_angstrom": 10.991, "positions_angstrom": {"O": [[9.873, 1.916, 2.876], [0.949, 9.646, 7.792], [1.925, 8.112, 5.24], [3.22, 2.655, 7.105], [8.886, 2.076, 0.066], [2.501, 4.845, 4.731], [7.24, 10.877, 1.232], [8.206, 10.323, 6.932], [5.146, 9.877, 10.744], [3.533, 7.787, 10.664], [4.462, 1.532, 4.987], [8.324, 4.045, 4.09], [0.142, 10.756, 3.972], [1.2, 2.34, 8.89], [1.092, 4.013, 2.537], [5.907, 2.715, 10.382], [10.885, 2.877, 4.956], [1.432, 6.488, 1.293], [10.705, 0.352, 6.277], [6.502, 5.064, 5.685], [4.454, 0.331, 1.489], [9.022, 6.706, 4.335], [7.903, 4.568, 10.638], [7.139, 3.603, 7.859], [5.887, 4.474, 1.259], [2.819, 10.829, 6.615], [9.446, 4.822, 6.282], [6.137, 7.904, 0.596], [7.349, 5.951, 2.4], [7.54, 1.072, 9.041], [8.45, 0.13, 3.935], [5.441, 6.805, 8.059], [5.232, 5.856, 10.443], [7.897, 7.114, 6.761], [3.121, 2.397, 2.944], [5.663, 10.652, 3.541], [0.383, 3.093, 0.333], [4.065, 8.868, 8.5], [10.189, 6.605, 8.072], [1.49, 4.994, 7.334], [3.183, 4.229, 1.146], [4.82, 0.683, 8.666], [7.368, 8.745, 2.868], [6.617, 9.211, 8.857], [8.388, 2.017, 5.827], [9.905, 10.791, 1.154], [1.722, 9.072, 1.596], [5.899, 0.139, 6.424], [1.599, 4.912, 9.923], [3.916, 4.131, 9.055], [2.548, 10.525, 10.046], [1.008, 7.821, 9.914], [10.005, 5.471, 2.157], [4.282, 8.765, 2.34], [5.114, 4.069, 3.691], [7.389, 6.883, 9.604], [10.299, 8.517, 2.615], [8.665, 7.274, 0.664], [6.171, 8.384, 5.357], [9.416, 8.893, 9.099], [10.288, 8.733, 6.147], [10.233, 0.449, 9.081], [0.304, 6.113, 5.204], [2.652, 10.581, 4.01], [1.407, 0.77, 1.616], [2.129, 7.229, 7.78], [10.349, 5.876, 10.4], [3.298, 2.134, 10.951], [3.617, 6.271, 2.646], [4.087, 6.553, 5.792], [7.16, 2.417, 2.346], [9.535, 3.186, 8.842]], "Ta": [[6.94, 5.984, 0.468], [7.676, 2.942, 9.577], [8.732, 7.468, 2.616], [5.917, 6.778, 6.291], [5.846, 9.657, 1.622], [9.865, 1.3, 4.77], [2.209, 6.355, 5.933], [0.35, 5.102, 0.85], [8.513, 1.231, 1.711], [5.383, 7.955, 9.636], [9.953, 10.159, 7.786], [4.548, 3.993, 10.786], [7.924, 3.85, 6.108], [4.115, 1.075, 6.817], [9.638, 6.956, 6.211], [3.957, 0.672, 3.383], [2.241, 8.895, 8.992], [1.956, 2.508, 1.373], [0.283, 10.154, 2.176], [2.999, 7.675, 1.479]], "Ti": [[4.053, 0.381, 10.457], [9.126, 7.23, 9.749], [6.733, 4.106, 2.941], [3.399, 4.551, 3.207], [0.866, 6.212, 8.92], [6.684, 10.819, 8.133], [2.274, 3.682, 8.353], [10.603, 2.135, 9.734]], "Zr": [[1.293, 9.936, 5.573], [10.438, 4.605, 4.06], [7.017, 10.138, 4.959]]}}, "structure_relaxed_by_dft": {"cubic_cell_side_angstrom": 10.987, "positions_angstrom": {"O": [[9.886, 1.96, 2.877], [0.943, 9.658, 7.803], [1.923, 8.101, 5.229], [3.256, 2.659, 7.124], [8.866, 2.075, 0.073], [2.465, 4.835, 4.716], [7.239, 10.878, 1.232], [8.208, 10.309, 6.899], [5.146, 9.878, 10.737], [3.526, 7.809, 10.643], [4.449, 1.529, 4.975], [8.336, 4.057, 4.084], [0.134, 10.765, 3.98], [1.211, 2.333, 8.904], [1.083, 4.015, 2.53], [5.9, 2.689, 10.375], [10.899, 2.87, 4.974], [1.456, 6.474, 1.274], [10.699, 0.36, 6.284], [6.491, 5.058, 5.66], [4.457, 0.353, 1.476], [9.003, 6.726, 4.354], [7.902, 4.563, 10.635], [7.141, 3.619, 7.872], [5.869, 4.472, 1.26], [2.824, 10.812, 6.625], [9.448, 4.818, 6.289], [6.14, 7.909, 0.597], [7.337, 5.947, 2.401], [7.544, 1.073, 9.002], [8.443, 0.172, 3.88], [5.438, 6.78, 8.063], [5.215, 5.873, 10.467], [7.882, 7.108, 6.768], [3.11, 2.397, 2.947], [5.661, 10.648, 3.533], [0.372, 3.093, 0.347], [4.067, 8.855, 8.474], [10.188, 6.596, 8.079], [1.506, 4.992, 7.343], [3.174, 4.23, 1.162], [4.838, 0.656, 8.65], [7.368, 8.739, 2.877], [6.621, 9.202, 8.86], [8.38, 2.025, 5.821], [9.919, 10.804, 1.151], [1.714, 9.057, 1.577], [5.899, 0.119, 6.395], [1.571, 4.899, 9.931], [3.911, 4.184, 9.065], [2.569, 10.536, 10.04], [1.007, 7.817, 9.917], [10.009, 5.516, 2.172], [4.278, 8.777, 2.335], [5.112, 4.055, 3.695], [7.376, 6.875, 9.602], [10.292, 8.527, 2.633], [8.649, 7.277, 0.663], [6.145, 8.383, 5.358], [9.406, 8.89, 9.088], [10.293, 8.726, 6.163], [10.222, 0.449, 9.09], [0.289, 6.107, 5.213], [2.638, 10.554, 3.994], [1.42, 0.759, 1.618], [2.104, 7.246, 7.768], [10.339, 5.882, 10.402], [3.295, 2.161, 10.93], [3.63, 6.275, 2.655], [4.079, 6.519, 5.796], [7.163, 2.433, 2.346], [9.539, 3.168, 8.839]], "Ta": [[6.931, 5.977, 0.462], [7.679, 2.928, 9.583], [8.745, 7.45, 2.614], [5.908, 6.769, 6.287], [5.855, 9.642, 1.622], [9.864, 1.305, 4.77], [2.195, 6.347, 5.931], [0.348, 5.095, 0.841], [8.514, 1.224, 1.738], [5.381, 7.945, 9.624], [9.958, 10.156, 7.779], [4.541, 3.973, 10.796], [7.915, 3.855, 6.119], [4.129, 1.062, 6.81], [9.632, 6.945, 6.221], [3.949, 0.658, 3.374], [2.252, 8.897, 8.998], [1.959, 2.507, 1.375], [0.293, 10.156, 2.182], [2.999, 7.673, 1.473]], "Ti": [[4.081, 0.393, 10.454], [9.116, 7.232, 9.747], [6.738, 4.116, 2.952], [3.404, 4.556, 3.212], [0.868, 6.217, 8.915], [6.695, 10.802, 8.103], [2.29, 3.672, 8.354], [10.611, 2.127, 9.739]], "Zr": [[1.293, 9.931, 5.577], [10.443, 4.587, 4.056], [7.024, 10.115, 4.929]]}}, "run_times": ["melt and quench on the learned potential PET-MAD-S 1.6 (with VASP's single points, to correct its pressure), 6 runs (96 to 103 atoms): 3,374 to 7,389 s each on 4 vCPUs (AMD EPYC, Intel Xeon).", "r²SCAN+rVV10 relaxation in VASP, 6 runs (96 to 103 atoms): 501 to 2,192 s each on 16 vCPUs (AMD EPYC, Intel Xeon).", "r²SCAN response to a field in VASP, 4 runs (103 atoms): 1,257 to 1,794 s each on 16 vCPUs (AMD EPYC, Intel Xeon).", "r²SCAN+rVV10 force constants in VASP, 4 runs (103 atoms): 470 to 630 s each on 16 vCPUs (AMD EPYC).", "r²SCAN+rVV10 elastic constants in VASP, 6 runs (96 to 103 atoms): 791 to 2,184 s each on 16 vCPUs (AMD EPYC, Intel Xeon).", "HSE06 levels in VASP, 4 runs (103 atoms): 173 to 358 s each on 16 vCPUs (AMD EPYC, Intel Xeon).", "r²SCAN optical spectrum in VASP, 4 runs (103 atoms): 513 to 672 s each on 16 vCPUs (AMD EPYC, Intel Xeon)."]}